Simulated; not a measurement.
{"material": "amorphous SiO₂/largely crystalline HfO₂ with an oxide layer of 50% Ge and 50% Zr", "family": "dipole layers between amorphous silica and largely crystalline hafnia", "design": {"dopant": "Ge", "codopant": "Zr", "share": 50}, "added_cations_1e14_per_cm2": {"Ge": 3.63, "Zr": 3.63}, "method": "Learned potentials made this structure. NEP89 quenched the two films, and PET-MAD relaxed them, and then, with every mass set to 25 u, melted the middle of the stack at 5000 K, held it at 3200 K for 4.5 ps, cooled it to 1400 K in 9 ps and then to 100 K, and relaxed it. r²SCAN at 500 eV (PAW, Γ point, dipole correction) then relaxed it for up to 12 steps, towards 0.12 eV/Å. Atoms tagged 0 stayed where the potentials put them, and those tagged 2 moved as one body. The undoped stacks' and crystalline oxides' values were calculated beforehand in the DFT code, with the same PAW files. A threshold shift is the vacuum step of a blank, which is the same stack with a layer of HfO₂, less this stack's.", "check_against_measurements": "This method missed its check: for six elements, differences between mean shifts were 0.32 V off, where 0.25 was allowed and predicting no change gives 0.44. That supports a large change's direction, and not its size. The other quantities are unchecked. No measured shift was compared for Ge. No measured shift was compared for Zr.", "limits": "There is no silicon channel, gate metal or fixed charge, and the layer was put at the interface by hand. The potentials have no explicit long-range electrostatics. PET-MAD's energies favour large dipoles more than r²SCAN's do, so it probably exaggerates differences between layers. The slab's free faces can set its gap. The melt's height is fixed by an assumed volume for each oxide, which the added thickness mostly repeats.", "note": "This is one small glass. Its step scatters from glass to glass by 0.6 to 1.2 V, depending on the layer, so only the mean of many is a prediction. A state's shares are as the DFT code divides it among the atoms, and another division would give other shares.", "zero_of_the_shifts": "The blank only adds HfO₂ to HfO₂, which should shift nothing, yet its vacuum step lies 0.26 ± 0.05 V from that of the stack with no layer, for an unknown cause. So the zero of these shifts is unsure by about that much, and those from the blank were mostly more negative than the measured ones. This layer's mean shift is negative from the blank and positive from the stack with no layer, so the calculation doesn't show which way it moves a threshold.", "threshold_shift_of_all_cells_V": {"mean": -0.046, "standard_error": 0.062, "cells": 127, "mean_from_the_stack_with_no_layer": 0.218}, "r2SCAN": {"vacuum_step_hafnia_less_silica_eV": -1.759, "slab_gap_eV": 4.257, "highest_filled_state_shares": {"O": 0.95, "Si": 0.0, "Hf": 0.03, "Ge": 0.0, "Zr": 0.01}, "lowest_empty_state_shares": {"O": 0.4, "Si": 0.0, "Hf": 0.59, "Ge": 0.0, "Zr": 0.0}, "threshold_shift_V": -0.147, "largest_force_left_eV_per_angstrom": 0.096, "dopants": {"Ge": {"effective_coordination_number": 3.98, "oxygen_bond_angstrom": 1.744, "share_of_its_oxygens_on_Si": 0.5, "share_of_its_oxygens_on_Hf": 0.5}, "Zr": {"effective_coordination_number": 5.05, "oxygen_bond_angstrom": 2.049, "share_of_its_oxygens_on_Si": 0.44, "share_of_its_oxygens_on_Hf": 0.61}}, "Si_O_Si_bridges": 37, "oxygens_on_one_Si": 22, "O_O_bonds": 0}, "structure_from_the_learned_potentials": {"cell_angstrom": [10.5, 10.5, 29.0], "elements": "O O O O O Si O Si O O O O Si O Si O Si O Si O O O O Si O Si Si Si O Si O O O Si O Si Si O Si Si O O Si O O Si O Si O O O O O O O Si Si O O O O Si O O O O O O Si O O Si O Hf O O O O Hf Hf O O Hf O O Hf O O Hf O Hf O O O O O Hf O Hf O O O O O O O Hf O O O Hf Hf Hf O O Hf O Hf Hf O O O Hf Hf Hf O O O O O O Hf Hf Hf O O Hf O O O O O O Hf O O O Ge O O O O Ge Ge O O Zr Ge O O O O Zr O Zr O O Zr", "tags": "000101110101011001100000000101101110000000101101110011000101111110111101122221211211221121212222121122221221211221121212221111222112111211111212111111111111111111111111", "positions_angstrom": [[1.98, 3.914, 7.817], [7.871, 2.614, 7.935], [5.545, 5.747, 6.439], [4.668, 6.859, 9.657], [4.013, 0.08, 5.859], [10.225, 3.266, 10.353], [3.719, 3.339, 10.488], [3.521, 3.915, 11.962], [9.98, 6.447, 5.057], [5.124, 1.387, 15.109], [4.756, 4.007, 8.206], [2.591, 2.857, 12.761], [0.583, 4.335, 8.546], [6.98, 6.626, 10.801], [1.697, 9.018, 10.136], [0.914, 9.46, 8.796], [7.845, 2.907, 6.32], [0.414, 1.702, 13.933], [4.004, 0.044, 8.983], [8.814, 4.104, 5.798], [8.344, 1.584, 5.484], [6.611, 7.559, 8.116], [1.002, 4.284, 5.403], [5.262, 9.753, 6.475], [1.362, 9.98, 6.282], [8.335, 0.04, 6.007], [10.143, 5.045, 5.897], [7.669, 6.812, 12.269], [5.351, 8.254, 5.851], [0.894, 5.38, 14.043], [9.078, 7.551, 11.9], [2.798, 0.661, 8.11], [6.27, 9.02, 10.398], [6.513, 1.614, 14.326], [0.402, 4.201, 13.059], [9.176, 7.733, 5.695], [5.084, 4.227, 6.637], [10.095, 8.07, 6.992], [2.203, 3.553, 6.229], [0.196, 9.522, 7.348], [6.27, 3.27, 6.069], [4.989, 9.603, 8.062], [0.983, 2.7, 12.831], [9.394, 0.018, 7.262], [8.664, 3.459, 10.574], [7.174, 4.734, 14.311], [2.123, 1.965, 5.924], [4.881, 2.984, 9.458], [7.068, 3.155, 14.267], [4.875, 1.349, 9.368], [6.756, 10.362, 6.346], [8.835, 9.25, 5.078], [0.881, 9.201, 11.543], [3.486, 6.06, 16.954], [10.26, 2.956, 8.719], [2.582, 0.539, 6.511], [6.294, 7.138, 6.568], [3.173, 9.775, 10.166], [7.734, 7.048, 5.888], [0.576, 4.687, 10.134], [7.809, 1.066, 10.021], [5.446, 1.089, 19.028], [5.211, 4.783, 19.763], [0.778, 6.772, 13.282], [0.432, 2.248, 11.361], [10.331, 5.324, 7.5], [4.774, 4.405, 12.837], [2.014, 7.426, 10.042], [7.704, 2.602, 9.558], [2.806, 2.745, 15.859], [3.7, 4.014, 5.82], [6.161, 7.553, 9.711], [9.978, 10.447, 16.376], [1.795, 7.437, 22.415], [5.292, 0.754, 23.943], [0.044, 1.068, 22.117], [5.291, 3.561, 23.881], [1.905, 2.601, 20.318], [8.795, 2.187, 22.41], [4.155, 6.149, 13.703], [2.817, 5.396, 11.741], [1.792, 0.754, 23.938], [3.146, 4.207, 20.023], [3.633, 8.662, 17.865], [5.296, 8.814, 23.889], [5.296, 7.438, 22.42], [1.471, 5.215, 19.938], [10.298, 1.075, 19.096], [3.545, 10.103, 23.514], [10.249, 6.564, 17.519], [0.046, 10.105, 23.513], [5.824, 5.592, 14.763], [3.544, 1.069, 22.123], [8.795, 6.002, 23.94], [5.29, 6.001, 23.943], [7.048, 8.846, 21.938], [2.121, 4.419, 16.571], [0.044, 6.321, 22.121], [0.532, 9.93, 20.04], [5.208, 7.613, 20.284], [1.793, 6.001, 23.936], [3.544, 6.321, 22.12], [1.791, 3.561, 23.876], [7.044, 6.322, 22.128], [6.885, 1.719, 18.54], [3.538, 3.591, 21.926], [0.042, 4.85, 23.505], [5.397, 10.068, 19.588], [0.044, 8.841, 21.935], [9.448, 4.925, 19.357], [0.095, 3.258, 19.68], [3.54, 4.851, 23.507], [5.293, 2.187, 22.414], [7.863, 9.725, 18.494], [0.297, 5.017, 15.516], [7.046, 10.104, 23.519], [6.933, 7.686, 13.447], [1.793, 2.186, 22.407], [6.957, 8.274, 19.384], [1.798, 8.812, 23.884], [8.793, 3.563, 23.879], [0.039, 3.592, 21.922], [10.381, 8.416, 16.477], [5.287, 5.22, 17.808], [0.034, 6.701, 19.477], [8.724, 7.499, 20.209], [7.042, 3.595, 21.928], [7.044, 1.072, 22.129], [8.796, 8.813, 23.892], [8.911, 2.757, 17.087], [1.753, 8.012, 15.884], [7.042, 4.852, 23.512], [7.0, 3.454, 19.76], [3.617, 8.893, 19.796], [0.14, 8.78, 18.514], [8.799, 0.755, 23.94], [6.795, 7.354, 15.51], [7.259, 4.661, 18.194], [4.613, 7.768, 15.196], [1.73, 7.814, 20.292], [4.375, 1.243, 17.825], [3.553, 8.845, 21.933], [8.474, 8.153, 15.949], [8.796, 7.44, 22.42], [5.257, 2.216, 20.245], [7.795, 5.314, 12.929], [6.283, 1.049, 12.826], [3.354, 7.763, 16.442], [7.711, 0.822, 15.116], [8.017, 5.449, 15.555], [8.727, 2.57, 20.338], [6.329, 3.294, 10.039], [3.423, 6.84, 10.866], [10.475, 8.212, 12.693], [2.342, 10.421, 19.954], [10.4, 9.014, 14.25], [9.529, 0.357, 14.338], [4.399, 2.294, 16.407], [6.311, 7.164, 17.626], [8.813, 10.289, 12.564], [3.419, 3.962, 18.122], [5.444, 3.673, 16.605], [8.783, 0.885, 17.732], [2.497, 5.313, 14.517], [7.2, 10.439, 11.477], [0.657, 3.791, 17.777], [4.035, 7.564, 12.334], [9.207, 4.699, 17.162]]}, "structure_after_r2SCAN": {"cell_angstrom": [10.5, 10.5, 29.0], "elements": "O O O O O Si O Si O O O O Si O Si O Si O Si O O O O Si O Si Si Si O Si O O O Si O Si Si O Si Si O O Si O O Si O Si O O O O O O O Si Si O O O O Si O O O O O O Si O O Si O Hf O O O O Hf Hf O O Hf O O Hf O O Hf O Hf O O O O O Hf O Hf O O O O O O O Hf O O O Hf Hf Hf O O Hf O Hf Hf O O O Hf Hf Hf O O O O O O Hf Hf Hf O O Hf O O O O O O Hf O O O Ge O O O O Ge Ge O O Zr Ge O O O O Zr O Zr O O Zr", "tags": "000101110101011001100000000101101110000000101101110011000101111110111101122221211211221121212222121122221221211221121212221111222112111211111212111111111111111111111111", "positions_angstrom": [[1.98, 3.914, 7.817], [7.871, 2.614, 7.935], [5.545, 5.747, 6.439], [4.688, 6.837, 9.624], [4.013, 0.08, 5.859], [10.267, 3.247, 10.357], [3.793, 3.362, 10.496], [3.624, 3.978, 11.95], [9.98, 6.447, 5.057], [5.259, 1.489, 15.083], [4.756, 4.007, 8.206], [2.725, 2.911, 12.769], [0.583, 4.335, 8.546], [7.034, 6.614, 10.726], [1.733, 9.039, 10.109], [0.914, 9.46, 8.796], [7.845, 2.907, 6.32], [0.558, 1.727, 13.891], [4.019, 0.058, 8.973], [8.814, 4.104, 5.798], [8.344, 1.584, 5.484], [6.611, 7.559, 8.116], [1.002, 4.284, 5.403], [5.262, 9.753, 6.475], [1.362, 9.98, 6.282], [8.335, 0.04, 6.007], [10.143, 5.045, 5.897], [7.735, 6.851, 12.173], [5.351, 8.254, 5.851], [0.982, 5.469, 13.952], [9.138, 7.591, 11.794], [2.798, 0.661, 8.11], [6.264, 9.002, 10.403], [6.655, 1.715, 14.31], [0.519, 4.229, 13.032], [9.176, 7.733, 5.695], [5.084, 4.227, 6.637], [10.095, 8.07, 6.992], [2.203, 3.553, 6.229], [0.196, 9.522, 7.348], [6.27, 3.27, 6.069], [4.989, 9.603, 8.062], [1.123, 2.738, 12.801], [9.394, 0.018, 7.262], [8.706, 3.341, 10.634], [7.259, 4.845, 14.26], [2.123, 1.965, 5.924], [4.927, 2.988, 9.45], [7.178, 3.263, 14.246], [4.896, 1.359, 9.347], [6.756, 10.362, 6.346], [8.835, 9.25, 5.078], [0.948, 9.259, 11.512], [3.593, 6.234, 16.843], [10.26, 2.956, 8.719], [2.582, 0.539, 6.511], [6.294, 7.138, 6.568], [3.208, 9.78, 10.154], [7.734, 7.048, 5.888], [0.566, 4.695, 10.129], [7.794, 1.008, 9.992], [5.538, 1.313, 18.948], [5.307, 4.998, 19.631], [0.836, 6.826, 13.144], [0.575, 2.271, 11.334], [10.331, 5.324, 7.5], [4.876, 4.513, 12.803], [2.032, 7.444, 10.006], [7.734, 2.558, 9.56], [2.91, 2.911, 15.775], [3.7, 4.014, 5.82], [6.169, 7.547, 9.692], [10.113, 10.576, 16.274], [1.876, 7.721, 22.311], [5.374, 1.038, 23.838], [0.126, 1.351, 22.012], [5.373, 3.845, 23.776], [1.984, 2.838, 20.211], [8.877, 2.471, 22.306], [4.253, 6.267, 13.648], [2.865, 5.425, 11.702], [1.874, 1.038, 23.833], [3.242, 4.425, 19.899], [3.753, 8.842, 17.763], [5.377, 9.098, 23.784], [5.377, 7.722, 22.315], [1.611, 5.482, 19.794], [10.32, 1.269, 18.953], [3.627, 10.386, 23.41], [10.332, 6.745, 17.431], [0.128, 10.388, 23.408], [5.919, 5.716, 14.716], [3.625, 1.352, 22.018], [8.876, 6.285, 23.836], [5.371, 6.284, 23.838], [7.13, 9.13, 21.833], [2.223, 4.585, 16.483], [0.126, 6.604, 22.016], [0.605, 10.162, 19.906], [5.275, 7.85, 20.178], [1.874, 6.284, 23.831], [3.625, 6.605, 22.016], [1.872, 3.845, 23.771], [7.125, 6.606, 22.023], [6.979, 1.925, 18.454], [3.619, 3.874, 21.821], [0.123, 5.134, 23.4], [5.488, 10.297, 19.512], [0.125, 9.125, 21.83], [9.557, 5.131, 19.273], [0.17, 3.431, 19.558], [3.622, 5.135, 23.402], [5.374, 2.47, 22.309], [7.909, 9.897, 18.298], [0.378, 5.175, 15.432], [7.127, 10.388, 23.414], [6.998, 7.766, 13.318], [1.874, 2.47, 22.302], [7.024, 8.487, 19.26], [1.879, 9.096, 23.78], [8.874, 3.846, 23.774], [0.121, 3.876, 21.817], [10.491, 8.557, 16.386], [5.396, 5.395, 17.68], [0.125, 6.916, 19.39], [8.796, 7.743, 20.103], [7.124, 3.879, 21.823], [7.126, 1.356, 22.024], [8.877, 9.097, 23.788], [9.009, 2.952, 17.002], [1.866, 8.165, 15.789], [7.124, 5.135, 23.407], [7.105, 3.679, 19.654], [3.691, 9.138, 19.69], [0.225, 8.962, 18.417], [8.88, 1.039, 23.835], [6.909, 7.504, 15.411], [7.37, 4.866, 18.088], [4.721, 7.926, 15.084], [1.825, 8.077, 20.195], [4.452, 1.43, 17.759], [3.634, 9.128, 21.828], [8.574, 8.337, 15.798], [8.877, 7.724, 22.316], [5.337, 2.453, 20.144], [7.876, 5.375, 12.86], [6.449, 1.101, 12.826], [3.47, 7.939, 16.34], [7.861, 0.953, 15.126], [8.127, 5.615, 15.456], [8.813, 2.798, 20.25], [6.377, 3.289, 10.03], [3.442, 6.86, 10.819], [10.51, 8.275, 12.614], [2.404, 10.667, 19.812], [10.505, 9.068, 14.174], [9.646, 0.412, 14.248], [4.494, 2.442, 16.322], [6.41, 7.342, 17.51], [8.926, 10.284, 12.496], [3.521, 4.155, 18.01], [5.55, 3.81, 16.522], [8.825, 1.053, 17.534], [2.584, 5.442, 14.443], [7.256, 10.392, 11.483], [0.748, 3.984, 17.684], [4.084, 7.631, 12.247], [9.31, 4.887, 17.066]]}, "run_times": ["melt and quench of 2 cells with the learned potential PET-MAD, 64 runs (168 atoms): 2,109 to 6,136 s each on 4 vCPUs (AMD EPYC, Intel Xeon).", "r²SCAN relaxation, 128 runs (168 atoms): 109 to 1,569 s each on 16 vCPUs (AMD EPYC, Intel Xeon).", "HSE06 single point, 4 runs (168 atoms): 424 to 1,477 s each on 16 vCPUs (AMD EPYC, Intel Xeon)."]}